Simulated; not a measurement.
{"material": "RuGa", "structure_type": "space group Pm-3m", "space_group": "Pm-3m (221)", "method": "Plane-wave PAW DFT, on a perfect, fully ordered crystal. r²SCAN, PBEsol and RPBE each relaxed it at 0 K within its space group, and searched its primitive cell for a lower electronic or magnetic state. Each keeps its own lattice. The main method is r²SCAN, whose lattice and moments any further method takes, with no such search. Spin–orbit coupling is left out unless it's named. The linearised Boltzmann equation was solved with harmonic phonons and their couplings from density-functional perturbation theory. It leaves out thermal expansion, anharmonicity, defects, and scattering by other electrons or by spins. A mean resistivity is that of the mean conductivity. A mean free path is the Fermi surface's ρλ over the resistivity, unless it's weighted by the current.", "lab_check": "This method missed its lab check. At room temperature the main method differed from the measured phonon-limited resistivities of 10 compounds by a factor of 1.6 on average (7 too low). Studies of one compound can differ by 70%. It differed from 16 less certain values, most of which include defects' resistance, by a factor of 1.9 on average (15 too low).", "conventional_cell_by_method": {"r²SCAN": {"a_A": 2.9985}, "PBEsol": {"a_A": 2.9902}, "RPBE": {"a_A": 3.0482}}, "primitive_cell_in_r²SCAN": {"vectors_A": [[2.9985, 0.0, 0.0], [0.0, 2.9985, 0.0], [0.0, 0.0, 2.9985]], "fractional_sites": [["Ru", 0.0, 0.0, 0.0], ["Ga", 0.5, 0.5, 0.5]]}, "by_method": {"r²SCAN": {"resistivity_uohm_cm": {"295 K": 10.3, "373 K": 13.1, "673 K": 23.6}, "at_295_K": {"mean_free_path_nm": 5.68, "current_weighted_mean_free_path_nm": 6.12}, "on_the_0_K_Fermi_surface": {"electron_phonon_coupling": 0.491, "transport_coupling": 0.561, "log_mean_phonon_meV": 14.8, "squared_plasma_energy_eV2": 57.9}}, "PBEsol": {"resistivity_uohm_cm": {"295 K": 10.8, "373 K": 13.8, "673 K": 24.9}, "at_295_K": {"mean_free_path_nm": 5.28, "current_weighted_mean_free_path_nm": 5.8}, "on_the_0_K_Fermi_surface": {"electron_phonon_coupling": 0.556, "transport_coupling": 0.646, "log_mean_phonon_meV": 14.6, "squared_plasma_energy_eV2": 57.0}}, "RPBE": {"resistivity_uohm_cm": {"295 K": 13.2, "373 K": 16.8, "673 K": 29.7}, "at_295_K": {"mean_free_path_nm": 4.48, "current_weighted_mean_free_path_nm": 4.99}, "on_the_0_K_Fermi_surface": {"electron_phonon_coupling": 0.627, "transport_coupling": 0.765, "log_mean_phonon_meV": 13.1, "squared_plasma_energy_eV2": 51.9}}, "r²SCAN with spin–orbit coupling": {"resistivity_uohm_cm": {"295 K": 10.6, "373 K": 13.6, "673 K": 24.5}, "at_295_K": {"mean_free_path_nm": 5.58, "current_weighted_mean_free_path_nm": 6.03}, "on_the_0_K_Fermi_surface": {"electron_phonon_coupling": 0.496, "transport_coupling": 0.565, "log_mean_phonon_meV": 14.8, "squared_plasma_energy_eV2": 56.3}}}, "mean_resistivity_at_295_K": {"range_across_methods_as_percent_of_their_mean": 26.0, "over_copper's_in_the_same_functional": {"r²SCAN": 6.19, "PBEsol": 6.65, "RPBE": 7.06, "r²SCAN with spin–orbit coupling": 6.41}}, "convergence_in_r²SCAN_at_295_K": {"meshes": {"electrons": [20, 20, 20], "phonons": [5, 5, 5], "scattering": [20, 20, 20]}, "compared_with": {"electrons": [28, 28, 28], "phonons": [7, 7, 7], "scattering": [28, 28, 28]}, "largest_change_of_the_resistivity_along_an_axis_percent": 0.2}, "run_times": ["r²SCAN relaxation of the crystal, with a search for lower electronic states, in the DFT code (2 atoms): 27 s on 32 vCPUs (Intel Xeon).", "PBEsol relaxation of the crystal, with a search for lower electronic states, in the DFT code (2 atoms): 21 s on 32 vCPUs (Intel Xeon).", "RPBE relaxation of the crystal, with a search for lower electronic states, in the DFT code (2 atoms): 24 s on 32 vCPUs (Intel Xeon).", "r²SCAN phonons and phonon-limited resistivity, in the DFT code, 3 runs (2 atoms): 350 to 564 s each on 32 vCPUs (AMD EPYC, Intel Xeon).", "PBEsol phonons and phonon-limited resistivity, in the DFT code, 2 runs (2 atoms): 109 to 296 s each on 32 vCPUs (AMD EPYC, Intel Xeon).", "RPBE phonons and phonon-limited resistivity, in the DFT code, 2 runs (2 atoms): 80 to 132 s each on 32 vCPUs (AMD EPYC, Intel Xeon).", "r²SCAN with spin–orbit coupling phonons and phonon-limited resistivity, in the DFT code, 2 runs (2 atoms): 327 to 579 s each on 32 vCPUs (AMD EPYC, Intel Xeon)."]}